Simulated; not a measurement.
{"material": "ZrO2 with Zn on 3.12% of the cation sites and compensating vacancies on 1.56% of the O sites, as a (001) film at 0% biaxial strain", "series": ["ZrO2 with 1 X on cation sites and 1 anion vacancy, in a cell of 32 formula units, as a (001) film at 0% strain: the element X changes", "ZrO2 with 1 Zn on cation sites and 1 anion vacancy, in a cell of 32 formula units, as a (001) film: the strain changes"], "method": "Plane-wave PAW DFT in our DFT code, with static nuclei, in a neutral periodic cell of 32 formula units, Zr31ZnO63. Structures were searched with the learned potential PET-MAD, which also proposed the steps, and relaxed on r²SCAN+rVV10's forces at the k-point (¼, ¼, ¼). Values in r²SCAN, PBEsol and LDA are each relaxed again in that functional, on its own lattice, and HSE06's are single points on the r²SCAN+rVV10 structures. Energies, gaps and charges are taken on four k-points that include Γ, after a search for lower electronic states, which also tries spin in the main method, and in the others if the gap is narrow. A gap is between the last filled and the first empty level there, a defect's included. The smooth cutoff is centred at 570 eV, or 510 eV in HSE06. The film is a bulk cell with no surfaces, whose plane is held at this strain from the same composition's stress-free polar phase (positive is tensile). It can stretch and shear out of that plane. The polar phase's long axis is a, its polar and spacer layers alternate along b, and its polar axis is c. Space groups are those of the pure oxides. Each phase was tested for a plateau by relaxing its atoms further, towards 0.001 eV/Å, and then its cell if they moved, and any fall of over 0.5 meV per formula unit was kept. The cations are in one fixed quasi-random arrangement. Coordinations are Hoppe's effective ones, with their weighted bond lengths. PET-MAD tried each compensating vacancy or guest anion on each site in turn, separately in each stress-free phase. The search for the tetragonal phase leans against forms in which Hf and Zr lose their eighth bond, and of two searches for a sevenfold phase, one that keeps it whole is preferred to one that half collapses. Each rival phase is clamped to the same plane, in the lowest of the orientations that fit it best. The polar phase has the film's named orientation, and is listed again in its own lowest one, which is the fair match for its rivals. Lattices are in the first one's axes. The orientations that are tried follow the pure phase's shape and symmetry, so with dopants or vacancies an untried one can lie lower. The other methods keep the main one's orientations, which needn't be their lowest, as the functionals differ in how far they favour a denser one. A phase that wasn't found may last in an orientation that fits less well. Two cells' levels are lined up by the mean electrostatic potential at their O atoms. There is no vibrational, surface or interface energy.", "known_errors": ["The checks against measurements give mean differences, for r²SCAN+rVV10 unless another method is named. Our marks were set beforehand. A value's is in brackets, and changes between compositions or stresses have to be within 50% of their size, with 80% going the right way.", "The polar phase's lattice constants, against measured ones of HfO2 with Ce, Y or Zr and of ZrO2: 0.6% off on 16 values (mark 1%). This met our marks.", "The HSE06 gap, against a film of Hf0.5Zr0.5O2: 6% too high on 1 value (mark 10%). This met our marks.", "The tetragonal phase's energy over the monoclinic's at 0 K, against the heats of that change in hot HfO2 and ZrO2: 28% too high on 2 values (mark 30%); the change is 98% off. This missed our marks.", "Whether the dopants with which one lab found a high remanent polarisation (Y, La, Sr, Ba, Nd, Sm and Er) favour polar over monoclinic HfO2, at 6.25%, more than those with a low one (Al, Ga, In, Mg, Co and Ni): 42 of 42 pairs go the right way. This met our marks. The order within either group wasn't tested.", "Which way HfO2's phases move with more Y, Sr, Ba, Mg or Ce, against experiment: 5 of 6 go the right way. This met our marks. The wrong one is Mg's.", "Other dopants weren't checked, nor the effects of vacancies or strain.", "VASP's r²SCAN+rVV10 differs by 6% on 23 energies (of 36 meV per formula unit on average).", "In undoped crystals, on 33 energies (of 47 meV per formula unit on average), the differences from the RPA are 6% for r²SCAN+rVV10, 33% for r²SCAN, 13% for PBEsol, 35% for LDA and 50% for HSE06.", "A doped cell's stress-free phases are searched twice, the second time harder. So a lower form may remain.", "Another quasi-random arrangement of the dopants changed 84 energies between phases by 24% on average, and 28 meV per formula unit at most."], "energy_over_the_polar_phase_meV_per_formula_unit": {"monoclinic (P2₁/c)": {"r²SCAN+rVV10": -29.8, "r²SCAN": -42.6, "PBEsol": -45.9, "LDA": -34.3, "HSE06": -52.7, "methods_agree_on_the_sign": "yes"}, "antipolar orthorhombic (Pbca)": {"r²SCAN+rVV10": -8.2, "r²SCAN": -3.7, "PBEsol": -5.8, "LDA": -8.2, "HSE06": -1.4, "methods_agree_on_the_sign": "too close to tell"}, "tetragonal (P4₂/nmc)": {"r²SCAN+rVV10": 18.2, "r²SCAN": 21.0, "PBEsol": 18.8, "LDA": 7.1, "HSE06": 23.1, "methods_agree_on_the_sign": "yes"}, "best-oriented polar": {"r²SCAN+rVV10": 0.0, "r²SCAN": 0.0, "PBEsol": 0.0, "LDA": 0.0, "HSE06": 0.0, "methods_agree_on_the_sign": "too close to tell"}}, "lowest_of_these": {"r²SCAN+rVV10": "monoclinic", "r²SCAN": "monoclinic", "PBEsol": "monoclinic", "LDA": "monoclinic", "HSE06": "monoclinic"}, "changes": {"from": "ZrO2 with Zn on 3.12% of the cation sites and compensating vacancies on 1.56% of the O sites, stress-free", "the monoclinic (P2₁/c) phase's energy over that of the polar phase in the film's named orientation, in meV per formula unit": {"r²SCAN+rVV10": 4.9, "r²SCAN": 7.5, "PBEsol": 6.0, "LDA": 4.8, "HSE06": 10.1, "methods_agree_on_the_sign": "yes"}, "the antipolar orthorhombic (Pbca) phase's energy over that of the polar phase in the film's named orientation, in meV per formula unit": {"r²SCAN+rVV10": 1.1, "r²SCAN": 1.6, "PBEsol": 0.8, "LDA": 0.3, "HSE06": 1.4, "methods_agree_on_the_sign": "too close to tell"}, "the tetragonal (P4₂/nmc) phase's energy over that of the polar phase in the film's named orientation, in meV per formula unit": {"r²SCAN+rVV10": 5.9, "r²SCAN": 4.4, "PBEsol": 6.8, "LDA": 11.9, "HSE06": 5.3, "methods_agree_on_the_sign": "yes"}, "the polar phase's gap, in eV": {"r²SCAN+rVV10": 0.0, "r²SCAN": 0.0, "PBEsol": 0.01, "LDA": 0.0, "HSE06": 0.0, "methods_agree_on_the_sign": "too close to tell"}, "the polar phase's last filled and first empty levels, in eV": {"HSE06": [0.0, 0.0]}}, "phases": {"polar orthorhombic (Pca2₁)": {"search": "PET-MAD relaxed 17 starts, of which 17 kept this phase, and r²SCAN+rVV10 refined 1.", "r²SCAN+rVV10": {"a_b_c_A": [5.264, 5.058, 5.095], "volume_per_cation_site_A3": 33.91, "by_element": {"Zn": {"coordination": 5.0, "bond_A": 2.084, "bader_charge_e": 1.36}, "Zr": {"coordination": 6.7, "bond_A": 2.142, "bader_charge_e": 2.69}, "O": {"coordination": 3.4, "bond_A": 2.14, "bader_charge_e": -1.34}}, "mean_anion_shifts_from_fluorite_A": {"tetragonal_along_a": 0.349, "polar_along_c": 0.272, "antipolar_along_c": 0.272}, "mean_stress_in_the_plane_GPa": 0.0, "rms_shift_from_the_pure_phase_A": 0.09}, "r²SCAN": {"a_b_c_A": [5.28, 5.07, 5.109], "angles_deg": [90.0, 89.9, 90.0]}, "PBEsol": {"a_b_c_A": [5.251, 5.049, 5.083]}, "LDA": {"a_b_c_A": [5.206, 5.014, 5.043]}, "gap_eV": {"r²SCAN+rVV10": 3.86, "r²SCAN": 3.93, "PBEsol": 3.48, "LDA": 3.44, "HSE06": 5.04}, "lowest_sites_found": [{"what": "anion vacancy", "bonded_sites": ["Zn", "Zr", "Zr"], "nearest_dopant_A": 2.0}]}, "monoclinic (P2₁/c)": {"search": "PET-MAD relaxed 20 starts, of which 20 kept this phase, and r²SCAN+rVV10 refined 2.", "r²SCAN+rVV10": {"a_b_c_A": [5.264, 5.058, 5.281], "angles_deg": [98.7, 89.9, 90.0], "volume_per_cation_site_A3": 34.75, "by_element": {"Zn": {"coordination": 5.5, "bond_A": 2.121, "bader_charge_e": 1.37}, "Zr": {"coordination": 6.6, "bond_A": 2.137, "bader_charge_e": 2.68}, "O": {"coordination": 3.4, "bond_A": 2.137, "bader_charge_e": -1.34}}, "mean_stress_in_the_plane_GPa": -0.8}, "r²SCAN": {"a_b_c_A": [5.28, 5.07, 5.311], "angles_deg": [98.8, 89.8, 90.0]}, "PBEsol": {"a_b_c_A": [5.251, 5.049, 5.287], "angles_deg": [99.0, 89.9, 90.0]}, "LDA": {"a_b_c_A": [5.206, 5.014, 5.24], "angles_deg": [99.0, 89.9, 90.0]}, "gap_eV": {"r²SCAN+rVV10": 4.18, "r²SCAN": 4.18, "PBEsol": 3.62, "LDA": 3.61, "HSE06": 5.3}, "last_filled_and_first_empty_levels'_shifts_from_the_polar_phase_eV": {"HSE06": [-0.14, 0.12]}, "lowest_sites_found": [{"what": "anion vacancy", "bonded_sites": ["Zn", "Zr", "Zr"], "nearest_dopant_A": 2.1}]}, "antipolar orthorhombic (Pbca)": {"search": "PET-MAD relaxed 18 starts, of which 18 kept this phase, and r²SCAN+rVV10 refined 2.", "r²SCAN+rVV10": {"a_b_c_A": [5.264, 5.058, 5.037], "angles_deg": [90.0, 89.6, 90.0], "volume_per_cation_site_A3": 33.53, "by_element": {"Zn": {"coordination": 5.8, "bond_A": 2.141, "bader_charge_e": 1.37}, "Zr": {"coordination": 6.8, "bond_A": 2.144, "bader_charge_e": 2.69}, "O": {"coordination": 3.4, "bond_A": 2.142, "bader_charge_e": -1.34}}, "mean_stress_in_the_plane_GPa": -0.9}, "r²SCAN": {"a_b_c_A": [5.28, 5.07, 5.049], "angles_deg": [90.0, 89.6, 90.0]}, "PBEsol": {"a_b_c_A": [5.251, 5.049, 5.027], "angles_deg": [90.0, 89.6, 90.0]}, "LDA": {"a_b_c_A": [5.206, 5.014, 4.992], "angles_deg": [90.0, 89.6, 90.0]}, "gap_eV": {"r²SCAN+rVV10": 3.94, "r²SCAN": 4.02, "PBEsol": 3.54, "LDA": 3.5, "HSE06": 5.11}, "last_filled_and_first_empty_levels'_shifts_from_the_polar_phase_eV": {"HSE06": [-0.1, -0.03]}, "lowest_sites_found": [{"what": "anion vacancy", "bonded_sites": ["Zn", "Zr", "Zr"], "nearest_dopant_A": 2.0}]}, "tetragonal (P4₂/nmc)": {"search": "PET-MAD relaxed 17 starts, of which 17 kept this phase, and r²SCAN+rVV10 refined 1.", "r²SCAN+rVV10": {"a_b_c_A": [5.264, 5.058, 5.08], "volume_per_cation_site_A3": 33.82, "by_element": {"Zn": {"coordination": 3.7, "bond_A": 1.972, "bader_charge_e": 1.35}, "Zr": {"coordination": 6.4, "bond_A": 2.146, "bader_charge_e": 2.69}, "O": {"coordination": 3.2, "bond_A": 2.141, "bader_charge_e": -1.35}}, "mean_stress_in_the_plane_GPa": 1.1, "rms_shift_from_the_pure_phase_A": 0.11, "share_of_Hf_and_Zr_with_eight_bonds_of_those_that_vacancies_allow": 1.0}, "r²SCAN": {"a_b_c_A": [5.28, 5.07, 5.094], "angles_deg": [90.0, 89.8, 90.0]}, "PBEsol": {"a_b_c_A": [5.251, 5.049, 5.067]}, "LDA": {"a_b_c_A": [5.206, 5.014, 5.023], "angles_deg": [89.9, 90.1, 90.0]}, "gap_eV": {"r²SCAN+rVV10": 4.41, "r²SCAN": 4.45, "PBEsol": 3.97, "LDA": 3.96, "HSE06": 5.55}, "last_filled_and_first_empty_levels'_shifts_from_the_polar_phase_eV": {"HSE06": [-0.2, 0.3]}, "lowest_sites_found": [{"what": "anion vacancy", "bonded_sites": ["Zn", "Zr", "Zr", "Zr"], "nearest_dopant_A": 2.1}]}, "best-oriented polar": {"search": "PET-MAD relaxed 18 starts, of which 18 kept this phase, and r²SCAN+rVV10 refined 2.", "r²SCAN+rVV10": {"a_b_c_A": [5.264, 5.058, 5.095], "volume_per_cation_site_A3": 33.91, "by_element": {"Zn": {"coordination": 5.0, "bond_A": 2.084, "bader_charge_e": 1.36}, "Zr": {"coordination": 6.7, "bond_A": 2.142, "bader_charge_e": 2.69}, "O": {"coordination": 3.4, "bond_A": 2.14, "bader_charge_e": -1.34}}, "mean_stress_in_the_plane_GPa": 0.0}, "r²SCAN": {"a_b_c_A": [5.28, 5.07, 5.109], "angles_deg": [90.0, 89.9, 90.0]}, "PBEsol": {"a_b_c_A": [5.251, 5.049, 5.083]}, "LDA": {"a_b_c_A": [5.206, 5.014, 5.043]}, "gap_eV": {"r²SCAN+rVV10": 3.86, "r²SCAN": 3.93, "PBEsol": 3.48, "LDA": 3.44, "HSE06": 5.04}, "last_filled_and_first_empty_levels'_shifts_from_the_polar_phase_eV": {"HSE06": [0.0, 0.0]}}, "non-polar orthorhombic (Pbcn)": {"not_found": "It wasn't found without stress, so it wasn't tried as a film."}}, "r²SCAN+rVV10_structure_of_the_polar_phase": {"cell_A": [[10.527, 0.0, 0.0], [0.0, 10.117, 0.0], [0.012, -0.004, 10.19]], "fractional_positions": {"Zn": "0.0338 0.0223 0.0209", "Zr": "0.0162 0.0083 0.4966; 0.9867 0.2390 0.2454; 0.9851 0.2388 0.7508; 0.0144 0.5122 0.0011; 0.0162 0.5039 0.4965; 0.9852 0.7428 0.2516; 0.9899 0.7352 0.7342; 0.2347 0.0091 0.2511; 0.2275 0.0093 0.7546; 0.2644 0.2419 0.9982; 0.2653 0.2402 0.5002; 0.2343 0.5095 0.2481; 0.2342 0.5065 0.7510; 0.2616 0.7467 0.9982; 0.2666 0.7427 0.5002; 0.5159 0.0103 0.9988; 0.5166 0.0097 0.4989; 0.4849 0.2416 0.2499; 0.4840 0.2397 0.7476; 0.5097 0.5054 0.0009; 0.5157 0.5079 0.5015; 0.4825 0.7415 0.2511; 0.4826 0.7428 0.7498; 0.7388 0.0106 0.2441; 0.7370 0.0106 0.7467; 0.7680 0.2396 0.9968; 0.7670 0.2408 0.4977; 0.7357 0.5036 0.2521; 0.7350 0.5075 0.7538; 0.7475 0.7380 0.0111; 0.7634 0.7419 0.5005", "O": "0.1413 0.1513 0.1324; 0.1167 0.1458 0.3776; 0.1334 0.1417 0.6257; 0.1205 0.1546 0.8752; 0.0657 0.4130 0.1788; 0.1844 0.4088 0.4281; 0.0677 0.4087 0.6776; 0.1843 0.4152 0.9331; 0.1320 0.6486 0.1242; 0.1165 0.6436 0.3752; 0.1346 0.6422 0.6227; 0.1104 0.6458 0.8724; 0.0676 0.9117 0.1965; 0.1868 0.9116 0.4344; 0.0644 0.9087 0.6773; 0.1616 0.9047 0.9284; 0.3874 0.1067 0.1245; 0.3673 0.1066 0.3755; 0.3837 0.1052 0.6250; 0.3652 0.1039 0.8756; 0.3195 0.3436 0.1792; 0.4344 0.3396 0.4318; 0.3170 0.3404 0.6800; 0.4329 0.3397 0.9268; 0.3819 0.6079 0.1256; 0.3658 0.6061 0.3757; 0.3845 0.6065 0.6259; 0.3612 0.6089 0.8760; 0.3184 0.8431 0.1772; 0.4338 0.8413 0.4290; 0.3141 0.8400 0.6831; 0.4305 0.8442 0.9284; 0.6359 0.1431 0.1232; 0.6180 0.1428 0.3727; 0.6338 0.1450 0.6230; 0.6140 0.1431 0.8740; 0.5671 0.4078 0.1796; 0.6828 0.4084 0.4297; 0.5681 0.4106 0.6825; 0.6844 0.4139 0.9322; 0.6289 0.6391 0.1306; 0.6150 0.6437 0.3778; 0.6360 0.6433 0.6292; 0.6083 0.6431 0.8797; 0.5729 0.9032 0.1722; 0.6849 0.9088 0.4256; 0.5677 0.9086 0.6772; 0.6936 0.9091 0.9273; 0.8876 0.1070 0.1179; 0.8680 0.1049 0.3708; 0.8844 0.1067 0.6201; 0.8606 0.1145 0.8664; 0.8179 0.3384 0.1787; 0.9327 0.3398 0.4256; 0.8161 0.3429 0.6760; 0.9287 0.3532 0.9219; 0.8794 0.6053 0.1251; 0.8645 0.6061 0.3761; 0.8850 0.6022 0.6248; 0.8654 0.6413 0.8778; 0.8221 0.8423 0.1712; 0.9337 0.8371 0.4338; 0.8209 0.8412 0.6821"}}, "run_times": ["one phase's search with PET-MAD, and its r²SCAN+rVV10 relaxations in our DFT code, 10 runs (95 atoms): 318 to 1,522 s each on 8 vCPUs (AMD EPYC).", "tighter r²SCAN+rVV10 relaxations of the phases in our DFT code, 6 runs (95 atoms): 47 to 92 s each on 8 vCPUs (AMD EPYC, AMD EPYC 9755).", "one phase's r²SCAN+rVV10 relaxations in our DFT code as a clamped film, with starts and steps from PET-MAD, 5 runs (95 atoms): 101 to 227 s each on 8 vCPUs (AMD EPYC, AMD EPYC 9755).", "r²SCAN+rVV10 single points in our DFT code, with a search for lower electronic states and Bader charges (95 atoms): 1,711 s on 8 vCPUs (AMD EPYC 9755).", "the phases, bands and saddle relaxed again in r²SCAN, in our DFT code, with steps from PET-MAD (95 atoms): 2,116 s on 8 vCPUs (AMD EPYC 9755).", "tighter r²SCAN relaxations of the phases in our DFT code (95 atoms): 215 s on 8 vCPUs (AMD EPYC 9755).", "r²SCAN single points in our DFT code, with a search for lower electronic states (95 atoms): 686 s on 8 vCPUs (AMD EPYC 9755).", "the phases, bands and saddle relaxed again in PBEsol, in our DFT code, with steps from PET-MAD (95 atoms): 1,283 s on 8 vCPUs (AMD EPYC 9755).", "tighter PBEsol relaxations of the phases in our DFT code (95 atoms): 176 s on 8 vCPUs (AMD EPYC 9755).", "PBEsol single points in our DFT code, with a search for lower electronic states (95 atoms): 154 s on 8 vCPUs (AMD EPYC 9755).", "the phases, bands and saddle relaxed again in LDA, in our DFT code, with steps from PET-MAD (95 atoms): 1,204 s on 8 vCPUs (AMD EPYC 9755).", "tighter LDA relaxations of the phases in our DFT code (95 atoms): 161 s on 8 vCPUs (AMD EPYC 9755).", "LDA single points in our DFT code, with a search for lower electronic states (95 atoms): 165 s on 8 vCPUs (AMD EPYC 9755).", "HSE06 single points in our DFT code, with a search for lower electronic states (95 atoms): 58 s on one H100."]}